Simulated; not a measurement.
{"formula": "Cs2OsF6", "space_group": "P-3m1", "property": "Bader charges", "method": {"name": "r²SCAN, with Bader's analysis of the density", "program": "our DFT code", "known_error": "In our tests on over 100 crystals, our DFT code's and VASP's mean charges of an element differed by 0.01 e in the median, and by about 0.3 e at most, in perchlorates, where our DFT code's match a calculation with all the electrons."}, "notes": ["A Bader charge is not an oxidation state: in a salt it's usually smaller, and in an alloy it also counts how the atoms share the space.", "Our own script averages the atoms' charges, and gives any maximum of the density on a bond between two like atoms of a non-metal or metalloid to those atoms.", "The values leave out spin–orbit coupling.", "The remaining notes are on the crystal's structure and ground state.", "The magnetic orders were compared without spin–orbit coupling, which is strong on Os, and can change which is lowest.", "r²SCAN can choose the wrong magnetic order, or give one to a crystal that really has none."], "caution": "The crystal's structure or ground state is in some doubt; see the notes after the results.", "structure": {"cell": {"a": 6.263, "c": 4.978}, "sites": [["Cs", "2d", "1/3", "2/3", 0.2943], ["Os", "1a", 0, 0, 0], ["F", "6i", 0.1505, 0.8495, 0.7841]], "relaxed_in": "r²SCAN", "starting_structure": "a calculated one, made by putting other elements into a structure from the Materials Project or the Crystallography Open Database and relaxing it with the learned potential PET-OMat"}, "values": {"mean_charges_e": {"Cs": 0.94, "Os": 2.32, "F": -0.7}, "mean_basin_volumes_Å3": {"Cs": 33.0, "Os": 12.0, "F": 15.2}}, "ground_state": {"method": "r²SCAN", "program": "our DFT code", "energy_above_hull_meV_per_atom": 0, "magnetic_order": "antiferromagnetic", "kind_of_order_is_decided_in_this_method": false}, "notes_on_the_results": {"notes": ["The remaining notes are on the crystal's structure and ground state.", "The magnetic order is undecided, since the lowest states are too close to rank with confidence.", "In its magnetic order, a distortion strains the crystal by up to 1.7% and shifts atoms by up to 0.10 Å, which is averaged out in the structure that is given.", "Without a U, the gap in r²SCAN of a compound with moments on an open d shell can be several times too narrow.", "By the formula's charges, its Os has four 5d electrons, and in an octahedron spin–orbit coupling usually leaves such an ion with no moment (J = 0). So the real crystal may well have no moments on Os, and no order of them. In our tests K₂OsBr₆ and Ba₂YIrO₆ kept their moments even with the coupling, though both are really non-magnetic (Warzanowski et al., doi:10.1103/PhysRevB.108.125120, 2023; and Hammerath et al., arXiv:1707.06027, 2017)."]}, "run_times": {"this_property": ["Our DFT code, r²SCAN single point with Bader charges (36 atoms, 96 k-points, spin-polarised): 2.5 min on 16 vCPUs (AMD EPYC)."]}}